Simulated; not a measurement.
{"formula": "Cs2O", "space_group": "R-3m", "property": "infrared spectrum", "method": {"name": "r²SCAN+rVV10, from the harmonic vibrations at Γ and the Born charges, with the response to a field in r²SCAN", "program": "dft", "known_error": "In our tests of r²SCAN on 200 measured infrared and Raman lines of 41 crystals, half of the frequencies were within 1.6% and nine in ten within 7%, soft ones worst, but no intensity was compared with a measurement."}, "notes": ["By symmetry, the optical modes are A1g + Eg, seen in Raman spectra alone; and A2u + Eu, seen in infrared spectra alone.", "Only a few kinds of bond are examined in naming a mode's motion, so it may also stretch others.", "The lines are at their harmonic, transverse frequencies. Stability away from Γ wasn't calculated. Intensities are areas, averaged over directions and for a mole of the formula as it's written. A relative one has the largest as 100, and is null where symmetry forbids the line. Brackets give the direction of the field that is absorbed. Only the main shares of the kinetic energy are given.", "The remaining notes are on the crystal's structure and ground state.", "The gap in r²SCAN+rVV10 is typically 20 to 30% too narrow, by our tests."], "structure": {"cell": {"a": 4.132, "c": 19.421}, "sites": [["Cs", "6c", 0, 0, 0.2553], ["O", "3a", 0, 0, 0]], "relaxed_in": "r²SCAN+rVV10", "starting_structure": "a measured one from the Crystallography Open Database"}, "values": {"infrared_active_lines": 2, "strongest_line_cm-1": 172, "its_intensity_km_per_mol": 1035, "total_intensity_km_per_mol": 1287, "highest_polar_longitudinal_frequency_cm-1": 340, "lines": [{"frequency_cm-1": 55, "symmetry": "Eg", "relative_intensity": null, "raman_active": true, "kinetic_energy": "Cs 100%"}, {"frequency_cm-1": 109, "symmetry": "A1g", "relative_intensity": null, "raman_active": true, "kinetic_energy": "Cs 100%"}, {"frequency_cm-1": 172, "symmetry": "Eu (⊥ c)", "relative_intensity": 100, "raman_active": false, "kinetic_energy": "O 94%", "motion": "stretches Cs–O"}, {"frequency_cm-1": 285, "symmetry": "A2u (∥ c)", "relative_intensity": 24, "raman_active": false, "kinetic_energy": "O 94%", "motion": "stretches Cs–O"}]}, "ground_state": {"method": "r²SCAN+rVV10", "program": "dft", "energy_above_hull_meV_per_atom": 0, "magnetic_order": "none"}, "notes_on_the_results": {"notes": ["The Born charges, as means over directions and each element's atoms, are 1.27 for Cs and −2.55 for O. A line's dipole needn't follow from the mean Born charges, since their principal values run from −2.83 to −1.98 for O."]}, "run_times": {"this_property": ["r²SCAN+rVV10 finite-difference Γ-point phonons with their ground state (3 atoms, 196 k-points): 18 s on 4 vCPUs (AMD EPYC).", "r²SCAN DFPT permittivity and Born charges with their ground state (3 atoms, 196 k-points, further k-points of its own for the field's response): 18 s on 4 vCPUs (AMD EPYC).", "Together these used 2.4 vCPU-minutes."]}}